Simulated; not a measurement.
{"material": "amorphous W₇₁Ni₂₉", "nominal_atomic_percent": {"Ni": 29.0, "W": 71.0}, "how_its_cells_were_made": "The learned potential PET-MAD-S 1.6 cooled 6 melts of about 100 atoms (starting temperature 2800 to 3000 K) at 22 to 68 K/ps, with its pressure corrected to DFT's, to 45% of their starting temperature, and then to 300 K in a few ps. VASP, in r²SCAN at one k-point, without spin, then relaxed each glass's atoms and volume at 0 K. So fast a quench leaves more disorder than a real glass has, and the composition may really crystallise or unmix.", "cells": 5, "density": {"method": "The volume that VASP's r²SCAN gave after the learned potential's quench.", "known_error": "Against 31 measured amorphous metals it was 3% high on average, and its root-mean-square error in a change was 9%.", "g_per_cm3": 16.8}, "resistivity": {"method": "Calculated by the Kubo–Greenwood formula, in r²SCAN without spin, by our plane-wave PAW DFT code, at 500 eV on a shifted 3×3×3 mesh. The formula's delta function is broadened to a half-width of 0.1 eV at 1/e of its height. The cells' conductivities are averaged over the axes and then over the cells. The structure is VASP's relaxed one, with no thermal motion, so the temperature enters only by the Fermi function. Spin–orbit coupling, localisation beyond the cell, and a real sample's impurities, voids and surfaces are left out.", "known_error": "It narrowly missed our bar on 93 measured amorphous metals with under 40% of Mn, Fe and Co. It was about 10% low on average, and the root-mean-square error of the logarithm was 26% (32% among films), against 53% for one constant. By a split made afterwards, the 71 that are based on transition metals give 21% against 28%, with 83% of clearly different pairs in the right order, where our bar is 85%. All ten that measure over 300 µΩ cm came out at 0.4 to 0.7 of that. Only one of the 93 held nitrogen, and none was a boride or phosphide of an early transition metal.", "numerical_tests": "In tests on other cells, a 4×4×4 mesh moved seven resistivities by −2 to +7%. In PBEsol, 200 atoms moved three glasses' by about 1%, and raised a better conductor's by 19%. Our own sum on VASP's matrix elements agreed within 3% in three cells, in r²SCAN and PBEsol.", "cautions": ["Some of these results are doubtful; see the notes after them."], "at_300_k_microohm_cm": 133.0, "its_standard_error_over_the_cells": 3.0, "by_cell_microohm_cm": {"1": 140.0, "2": 125.0, "3": 138.0, "4": 127.0, "5": 133.0}, "at_other_broadenings_microohm_cm": {"0.05 eV": 137.0, "0.2 eV": 132.0, "0.4 eV": 128.0}, "notes_on_the_results": {"cautions": ["In cell 4, Bragg reflections are stronger than in most of our glasses, and such partial order can lower the resistivity.", "In cells 1 and 3, the program found no broadening at which the conductivity is level at 300 K.", "Among the checked alloys that were calculated at 100 to 200 µΩ cm, one constant did as well as this method (22%), so a small difference from another such alloy may not be real."]}}, "thermal_conductivity": {"method": "The electrons' part is from the same Kubo–Greenwood sums, in r²SCAN without spin, by our plane-wave PAW DFT code. The vibrations' part is by the harmonic theory of Allen and Feldman, in r²SCAN without spin, by our plane-wave PAW DFT code. That relaxed the atoms of cells 1 and 2 again, and found the force constants by perturbation theory, at 500 eV and Γ with the levels smeared by 0.2 eV. They were interpolated to 4×4×4 wavevectors, and the theory's delta function was given a standard deviation of 0.49 meV. The structure is frozen at every temperature. Anharmonicity and the long free paths of sound waves are left out.", "known_error": "It failed our check on 17 totals from laboratories, with a root-mean-square error of the logarithm of 44%, against 42% for a guess from one resistivity for all. Without one paper's three Fe–Sn films, whose values are indirect, those are 27 and 39%. By a split made afterwards, the seven non-magnetic ones, all bulk glasses of Zr or Pd, give 9 and 15%, but are too few to judge by. The electrons' part has the resistivity's error. In five non-magnetic glasses the vibrations' part was 0.4 to 0.8 of what the measured total leaves after the Wiedemann–Franz law. Only room temperature was compared.", "total_at_300_k_w_per_m_k": 6.02, "electrons_part_at_300_k_w_per_m_k": 5.45, "their_lorenz_number_v2_per_k2": 2.41e-08, "vibrations_part_at_300_k_w_per_m_k": 0.57, "total_by_temperature_w_per_m_k": {"100 K": 2.32, "150 K": 3.29, "200 K": 4.21, "250 K": 5.12, "300 K": 6.02, "400 K": 7.81, "500 K": 9.62, "600 K": 11.5}}, "thermopower": {"method": "The same Kubo–Greenwood sums, in r²SCAN without spin, by our plane-wave PAW DFT code.", "known_error": "It isn't converged in the mesh or the broadening, and halving or doubling that flipped its sign in about a third of 270 alloys. In three papers' nine glasses, eight of them based on Ca or Ga, its sign was right, and its root-mean-square error was 4 µV/K, against 6 for guessing zero. It didn't follow their changes with composition.", "at_300_k_microvolt_per_k": 2.9, "its_standard_error_over_the_cells": 1.0, "at_other_broadenings_microvolt_per_k": {"0.05 eV": 4.9, "0.2 eV": 2.3}}, "density_of_states": {"method": "Our sums over the same levels, in r²SCAN without spin, by our plane-wave PAW DFT code, each broadened by exp(−x²/s²) with s = 0.15 eV, and counting both spins.", "known_error": "It wasn't checked against measurements. A measured Sommerfeld coefficient is larger than the bare one, by the electrons' coupling to vibrations and spins.", "at_the_fermi_level_per_ev_and_atom": 0.77, "bare_sommerfeld_coefficient_mj_per_k2_and_mole_of_atoms": 1.8, "by_depth_below_the_fermi_level_per_ev_and_atom": {"0.5 eV": 0.97, "1 eV": 1.13, "1.5 eV": 1.31, "2 eV": 1.4, "2.5 eV": 1.55, "3 eV": 1.7, "3.5 eV": 1.51, "4 eV": 0.94, "4.5 eV": 0.66, "5 eV": 0.8, "5.5 eV": 0.87, "6 eV": 0.4, "6.5 eV": 0.24, "7 eV": 0.1, "7.5 eV": 0.13, "8 eV": 0.08}}, "thermodynamics": {"method": "Our harmonic sums over the modes of cells 1 and 2, in r²SCAN without spin, by our plane-wave PAW DFT code, at constant volume and with no part for electrons or spins.", "known_error": "They weren't checked against measurements. They leave out anharmonicity, expansion, the glass transition and the configurational entropy.", "heat_capacity_j_per_g_k": {"100 K": 0.113, "150 K": 0.139, "200 K": 0.151, "250 K": 0.157, "300 K": 0.16, "400 K": 0.164, "500 K": 0.166, "600 K": 0.167}, "vibrational_entropy_at_300_k_j_per_k_and_mole_of_atoms": 35.5, "zero_point_energy_mev_per_atom": 28.9}, "notes_on_the_results": {"remarks": ["1 of the 6 melts showed Bragg peaks at first, and ended amorphous only when cooled again, faster.", "One melt gave no relaxation. The relaxation stalled."]}, "run_times": ["r²SCAN ground state and Kubo–Greenwood sums in our DFT code, 5 runs (100 atoms): 290 to 322 s each on 16 vCPUs (AMD EPYC).", "r²SCAN relaxation, perturbation theory and Allen–Feldman sums in our DFT code, 2 runs (100 atoms): 932 to 958 s each on 16 vCPUs (AMD EPYC)."]}